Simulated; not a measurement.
{"step": "SiIOCH(CH3)2* → SiOCH(CH3)2* + I*", "face": "C49-TiSi₂(021)", "about": "Part of a network of reactions for the thermal atomic layer deposition of TiSi2 on itself. The slab was cut from the crystal at rev-vdW-DF2's lattice (a = 3.537, b = 13.585, c = 3.572 Å), and is 8.6 Å thick, with its lowest 56% of atoms held and Si outermost. In rev-vdW-DF2 it had the lowest surface energy, by only 0.1%, of 34 endings of 9 low-index faces that aren't polar, each in its smallest cell, at chemical potentials midway between those of the film's equilibria with its two neighbouring solids. In rev-vdW-DF2's tests of this slab with Cl, CO and an adatom, a finer k-mesh than the energies' moved an energy of adsorption by up to 0.010 eV (0.7%), a wider cell (where the site was the same) by 0.01 eV (0.8%), and more held layers by 0.04 eV (3.3%), where the percentages are of those energies' mean size. By rev-vdW-DF2's static energies this ending would take up more Si even at the film's Si-poor limit, so a lone fragment here binds to a face that would probably be partly covered. The solid TiSi2 of a cycle's reactions is the usual form, against which this one's static energy is -0.015 eV an atom in rev-vdW-DF2. The film is taken to be this form of the crystal, though it may grow in another, or be amorphous.", "method": "Plane-wave PAW DFT in our DFT code. rev-vdW-DF2 made the structures and vibrations, from starts that learned potentials proposed, and r²SCAN+rVV10, optB88-vdW and RPBE are single points on those structures. optB88-vdW is close kin to rev-vdW-DF2, so their agreement shows little, and RPBE has no dispersion, so it binds large fragments too weakly. A star marks what is adsorbed. Each fragment is alone in its cell on a clean face, where a film that grows is crowded and rough. Energies are electronic, with no zero-point energy unless they say so. The slab is Ti30Si60, with its lowest 50 atoms held, in a cell of 1.36 nm² by 27.5 Å, with a dipole correction. Its k-mesh is 2×2 shifted for structures and 3×3 for energies, which are extrapolated from a Gaussian smearing of 0.2 eV. Each energy had a search for lower electronic states. rev-vdW-DF2's also tested for a magnet, and the other methods have spin only where it found one. Wavenumbers are with the slab held still, so by the reduced mass the stretch of a bond to one of its atoms is too low, by up to about half where that atom is much the lighter. Reactants and products are each at their lowest found, and apart, from runs that aren't among those timed here. Atoms count as bonded within 1.22 times the sum of their covalent radii plus 0.1 Å, and hollows of different stacking aren't told apart.", "search": "The learned potential PET-MAD began 18 scans and 40 guesses with the bonds half made, and refined the lowest, which it also tried at 24 other places. Another learned potential climbed from 32 copies of the lowest tops. DFT tried 3 of the lowest paths, and a lower one may exist. Moves between sites and conformers are taken to be faster than the step. One calculator jumped between all these structures, which is the likely cause of any warning on its trajectory's energy.", "known_errors": ["Against 15 barriers of small molecules on Ru, Rh, Ir and NiAl, derived from measurements (three are those of functionals that match molecular beams, one of them RPBE), the mean absolute error was 0.41 eV (46% of the mean size) in rev-vdW-DF2, 0.50 (55%) in r²SCAN+rVV10, 0.35 (39%) in optB88-vdW and 0.16 (18%) in RPBE. On average rev-vdW-DF2 put the 7 from the gas 0.56 eV (77%) too low, the 5 splittings on the surface 0.29 eV (31%) too low and the 3 recombinations 0.28 eV (22%) too high. In rev-vdW-DF2, 29 differences between them of over 0.2 eV (0.87 on average) were 58% off, and 86% had the right sign. So rev-vdW-DF2 missed our pass mark (0.2 eV and 25%, with differences under 50% off and 85% right in sign). RPBE met it. Trends between faces are barely tested. No measured case had a halogen, a precursor or a large ligand, or was on Mo or a silicide.", "A random 162 steps were searched again on PET-MAD alone, about three times as hard and from another seed. In rev-vdW-DF2 its top was over 0.1 eV lower (about 14% of a typical barrier) in 24, and that much higher in 11. Only 10 of the lower ones were converged saddles that lead to the products, and those were at most 0.5 eV lower.", "As a test of the program alone, VASP made r²SCAN+rVV10 single points on the same structures for 1099 steps of smaller fragments without spin. Its barriers differed from our DFT code's by a mean 0.004 eV (0.6% of their mean size), and by at most 0.03."], "outcome": "On the lowest proposed path DFT found no saddle, and its start relaxed straight to the products. The top is no stationary point: DFT relaxed it with its reacting coordinates held where PET-MAD's path was highest, and with springs on any other bond within the adsorbate that was about to part.", "top_above_the_reactants_eV": {"rev-vdW-DF2": 0.01, "r²SCAN+rVV10": 0.07, "optB88-vdW": 0.08, "RPBE": 0.26, "range": "0.25 eV, 238% of their mean size (0.07 eV without RPBE)"}, "reaction_energy_eV": {"rev-vdW-DF2": -0.76, "r²SCAN+rVV10": -0.79, "optB88-vdW": -0.62, "RPBE": -0.67, "range": "0.17 eV, 24% of their mean size (0.17 eV without RPBE)", "signs": "agree"}, "rates": {"about": "By transition-state theory, at kT/h over the highest in free energy of the top and the two sides, with no tunnelling, diffusion or count of equivalent paths. Where two fragments meet, a constant is per site, and is to be multiplied by both coverages. The adsorbate's atoms vibrate harmonically on a rigid slab, with imaginary modes and those under 50 cm⁻¹ raised to that, which understates the entropy of what is loosely bound.", "°C": [200, 300, 400], "forward": {"rev-vdW-DF2_zero_point_change_to_the_top_eV": -0.01, "rev-vdW-DF2_prefactor_over_the_top_at_300_°C_per_s": "4.2e+12", "log10_rate_constant_per_s": {"rev-vdW-DF2": [12.6, 12.7, 12.7], "r²SCAN+rVV10": [12.0, 12.1, 12.2], "optB88-vdW": [11.9, 12.0, 12.1], "RPBE": [10.0, 10.5, 10.8], "range": [2.6, 2.2, 1.9], "range_without_RPBE": [0.7, 0.7, 0.6]}}, "backward": {"rev-vdW-DF2_zero_point_change_to_the_top_eV": 0.0, "rev-vdW-DF2_prefactor_over_the_top_at_300_°C_per_s": "3.1e+12", "log10_rate_constant_per_s": {"rev-vdW-DF2": [4.3, 5.7, 6.7], "r²SCAN+rVV10": [3.4, 5.0, 6.1], "optB88-vdW": [5.0, 6.3, 7.3], "RPBE": [2.7, 4.4, 5.6], "range": [2.3, 1.9, 1.7], "range_without_RPBE": [1.6, 1.3, 1.2]}}}, "in_rev-vdW-DF2": {"apart": {"SiIOCH(CH3)2*": "Si to 2 Si", "SiOCH(CH3)2*": "Si to 4 Si and 2 Ti", "I*": "I to 1 Si and 1 Ti"}, "along_the_path": {"top": {"eV_against_the_top_on_the_structures_mesh": 0.0, "parting_Si12–I13_Å": 3.09, "bonded": "Si to 2 Si and 1 Ti; I to 1 Si and 2 Ti"}, "after": {"eV_against_the_top_on_the_structures_mesh": -0.06, "parting_Si12–I13_Å": 3.63, "bonded": "Si to 2 Si and 1 Ti; I to 1 Si and 2 Ti"}}, "at_the_top": {"bonds_to_the_slab_Å": {"Si12–Si(s)": [2.33, 2.35], "Si12–Ti(s)": [2.78], "I13–Si(s)": [2.9], "I13–Ti(s)": [2.94, 2.94]}, "own_bonds_Å": {"C1–C5": 1.52, "C5–C7": 1.52, "C5–O11": 1.46, "O11–Si12": 1.64, "Si12–I13": 3.09}, "bader_charge_e": -0.44, "bader_charges_e": {"C1": 0.03, "C5": 0.45, "C7": 0.03, "O11": -1.34, "Si12": 0.78, "I13": -0.43}, "work_function_eV": {"clean": 4.95, "with_it": 4.4}, "d_band_centre_of_the_bonded_atoms_when_clean_eV": 1.01, "largest_move_of_a_slab_atom_Å": 1.14, "wavenumbers_cm-1": "34i 30 39 48 67 69 87 102 125 192 224 265 329 346 410 455 711 873 907 918 967 1082 1126 1159 1316 1330 1353 1368 1426 1430 1440 1453 2870 2944 2948 3014 3015 3018 3022", "structure_Å": "C1 0.00 0.00 3.78; H2 0.30 -0.95 4.24; H3 -0.73 -0.22 2.99; H4 -0.48 0.63 4.54; C5 1.21 0.71 3.20; H6 1.68 0.07 2.42; C7 2.26 1.08 4.23; H8 3.11 1.60 3.76; H9 1.82 1.74 5.00; H10 2.64 0.18 4.72; O11 0.74 1.94 2.56; Si12 1.07 2.34 1.01; I13 3.08 4.66 1.32; Ti(s) 0.10 1.21 -1.34; Si(s) -0.14 3.82 -0.34; Si(s) 2.70 1.34 -0.35; Ti(s) 1.68 5.75 -1.03; Ti(s) 4.36 3.42 -1.03; Si(s) 4.86 6.70 0.28"}}, "notes": ["Another path has a saddle in rev-vdW-DF2, at +0.27 eV from this top."], "notes_on_the_results": {"doubts": ["The top moves an atom of the slab by 1.14 Å, so it doesn't simply lie on the face as that was cut."]}, "run_times": ["a search for a fragment's poses with the learned potential PET-MAD (103 atoms): 1,239 s on 16 vCPUs (Intel Xeon).", "a search for a step's saddles with the learned potential PET-MAD (103 atoms): 1,779 s on 16 vCPUs (Intel Xeon).", "rev-vdW-DF2 search for a saddle and its ends in our DFT code, with the learned potential PET-MAD choosing the steps, 2 runs (103 atoms): 519 to 2,160 s each on 16 vCPUs (Intel Xeon).", "rev-vdW-DF2 relaxation of a slab in our DFT code (90 atoms): 52 s on 16 vCPUs (Intel Xeon).", "rev-vdW-DF2 single point on a slab in our DFT code, with a search for lower electronic states, 3 runs (90 to 103 atoms): 22 to 345 s each on 16 vCPUs (AMD EPYC).", "r²SCAN+rVV10 single point on a slab in our DFT code, with a search for lower electronic states, 2 runs (90 to 103 atoms): 124 to 265 s each on 16 vCPUs (AMD EPYC).", "optB88-vdW single point on a slab in our DFT code, with a search for lower electronic states, 2 runs (90 to 103 atoms): 68 to 117 s each on 16 vCPUs (Intel Xeon).", "RPBE single point on a slab in our DFT code, with a search for lower electronic states, 2 runs (90 to 103 atoms): 38 to 58 s each on 16 vCPUs (AMD EPYC, Intel Xeon).", "searches for saddles and their ends with a learned potential, and not DFT (103 atoms): 28 s on one shared H100.", "rev-vdW-DF2 force constants of an adsorbate by finite differences in our DFT code, 3 runs (103 atoms): 837 to 1,330 s each on 16 vCPUs (AMD EPYC, Intel Xeon)."]}